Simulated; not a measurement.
{"material": "Cr(110) on Ti-ended Ti₂GaC(0001) (211 MAX structure)", "family": "metal films on conducting carbides and nitrides", "design": {"metal": "Cr(110)", "substrate": "Ti2GaC(0001):Ti"}, "interface": "Cr(110) on Ti-ended Ti₂GaC(0001) (211 MAX structure)", "metal_structure": "bcc", "model": "A clean film on a clean face, at 0 K. It is strained to a common cell with at least six of its atoms to a layer, and never to a smaller one or a multiple of that, even where the two lattices match, so it usually meets the face at many different sites. The work of adhesion is the work to part them, or twice the metal's surface energy if that is less. The contact angle follows from it by the Young–Dupré equation.", "method": "r²SCAN+rVV10 with PAW at 450 eV, in our DFT code. The learned potential PET-MAD searched for the face's reconstruction and the film's placing, and DFT relaxed the lowest that it found, with the ceramic's lower half held and the film's outer layers rigid. There is no dipole correction. Each material's crystal and surface energy, and an insulator's band edges, were calculated once beforehand, and aren't among this design's timed runs.", "check_against_measurements": {"summary": "The work of adhesion was compared with published wetting, mostly read at second hand (Samsonov 1980, Xiao 1996, Nicholas 1998, Frage 2002, and others). Nearly all is of liquid drops, whose works were divided by 0.78, the median ratio of the liquids' measured tensions to the calculated surface energies. Only six pairs on these crystals were scored, too few for a verdict. Changes between Ag, Cu, Co and Ni on TiN were 0.89 J/m² off, against 1.68 for predicting none. The one change of substrate was 2.7 J/m² off, against a single doubtful angle for Co on ZrN, so the least change is supported only for a change of metal. On TiN and TiC, Ag, Cu, Co and Sn came out 0.5 to 1.2 J/m² too high. Pairs that reacted in the laboratory or were disputed were left out, though some are allowed here, such as Co on TiC. The angle was not scored, and the height is unchecked. Those six are all on the rock salt structure. Two that were found later, Cu on Mo₂C and Ag on Ti₂SnC, were missed by 0.1 and 0.2 J/m². The second was calculated to wet fully, so its value is just twice silver's surface energy. The other structures are unchecked, as are films of Sb, Bi and compounds.", "properties": {"work of adhesion": {"bar": "missed, with an error in a change of 1.30 J/m² where at most 0.45 was allowed, on 4 independent changes where 8 were needed", "least_change_taken_as_resolved": "1.5 J/m²"}}}, "known_limit": "The work to part is the strained film's, while the metal's surface energy is the unstrained one. The contact angle, the cap on the work of adhesion and any interface energy therefore mix the two, and may be biased where the strain changes the film's area by over 5%, as it does in this cell. The size of that bias wasn't calculated.", "warnings": ["This face's ending names its highest atoms, or an ionic crystal's highest cation, which needn't make up its whole outer plane.", "This method makes chromium far too magnetic, with 2.4 to 2.8 μB inside test films and a lattice constant of 2.945 Å in our DFT code, and 2.7 μB and 2.950 Å for the crystal in VASP, against a measured 0.62 μB and 2.884 Å (as quoted by Harris-Lee et al. 2021, arXiv:2103.02532). Held nonmagnetic, in cells of other strains, its surface energy was a quarter higher, and its work to part about 0.1 J/m² higher on three oxides and 1.0 higher on one nitride. So its values needn't be real chromium's.", "The pair was screened for reactions by a potential with no spin, which can miss this metal's."], "work_of_adhesion_J_per_m2": 4.29, "work_to_part_J_per_m2": 4.29, "work_to_part_before_sides_relax_J_per_m2": 4.34, "work_to_part_by_PET_MAD_J_per_m2": 4.8, "given_back_as_sides_relax_J_per_m2": {"film": 0.03, "ceramic": 0.02}, "contact_angle_degrees": 68, "metal_surface_energy_J_per_m2": 3.13, "ceramic_surface_energy_mean_of_both_faces_J_per_m2": 2.48, "first_layer_above_highest_ceramic_atom_angstrom": 2.42, "first_layer_to_nearest_ceramic_atom": {"Cr–Ti": {"least_angstrom": 2.58, "mean_angstrom": 2.72, "film_atoms": 12, "film_atoms_near_the_least": 12, "near_means_within_angstrom": 0.35}, "Cr–C": {"least_angstrom": 3.62, "mean_angstrom": 3.74, "film_atoms": 12, "film_atoms_near_the_least": 12, "near_means_within_angstrom": 0.35}, "Cr–Ga": {"least_angstrom": 6.98, "mean_angstrom": 7.01, "film_atoms": 12, "film_atoms_near_the_least": 12, "near_means_within_angstrom": 0.35}}, "in_the_top_angstrom_of_a_cell_of_the_bare_face": "1 Ti", "area_angstrom2": 81.2, "film_principal_strains": [0.0608, 0.0394], "angle_as_laid_between_film_shortest_in_plane_bond_and_face_shortest_repeat_degrees": 19.1, "k_mesh": [5, 2, 1], "crystals": ["Ti₂GaC is indexed in P63/mmc, with a = 3.061 Å, c = 13.313 Å, as DFT relaxed it. It started from the Materials Project's entry mp-12537, which PET-MAD relaxed first."], "structure_relaxed_by_PET_MAD": {"cell_angstrom": [[4.592, 2.651, 0.0], [-7.653, 13.255, 0.0], [0.0, 0.0, 30.193]], "elements": ["Ti", "Ti", "Ti", "Ti", "Ti", "Ti", "Ti", "Ti", "Ti", "Ti", "C", "C", "C", "C", "C", "C", "C", "C", "C", "C", "Ti", "Ti", "Ti", "Ti", "Ti", "Ti", "Ti", "Ti", "Ti", "Ti", "Ga", "Ga", "Ga", "Ga", "Ga", "Ga", "Ga", "Ga", "Ga", "Ga", "Ti", "Ti", "Ti", "Ti", "Ti", "Ti", "Ti", "Ti", "Ti", "Ti", "C", "C", "C", "C", "C", "C", "C", "C", "C", "C", "Ti", "Ti", "Ti", "Ti", "Ti", "Ti", "Ti", "Ti", "Ti", "Ti", "Ga", "Ga", "Ga", "Ga", "Ga", "Ga", "Ga", "Ga", "Ga", "Ga", "Cr", "Cr", "Cr", "Cr", "Cr", "Cr", "Cr", "Cr", "Cr", "Cr", "Cr", "Cr", "Cr", "Cr", "Cr", "Cr", "Cr", "Cr", "Cr", "Cr", "Cr", "Cr", "Cr", "Cr", "Cr", "Cr", "Cr", "Cr", "Cr", "Cr", "Cr", "Cr", "Cr", "Cr", "Cr", "Cr", "Cr", "Cr", "Cr", "Cr", "Cr", "Cr", "Cr", "Cr", "Cr", "Cr", "Cr", "Cr"], "positions_angstrom": [[-4.622, 9.739, 16.647], [-3.139, 12.372, 16.632], [-3.049, 7.114, 16.619], [-1.478, 9.69, 16.618], [-1.608, 4.419, 16.632], [0.012, 7.035, 16.647], [0.053, 1.737, 16.618], [1.5, 4.436, 16.647], [-6.11, 12.337, 16.647], [3.074, 1.812, 16.619], [-1.56, 13.239, 15.441], [-4.606, 13.27, 15.438], [0.0, 10.616, 15.438], [-3.06, 10.592, 15.477], [1.516, 7.967, 15.438], [-1.516, 7.95, 15.429], [3.062, 5.289, 15.477], [-0.03, 5.286, 15.441], [4.607, 2.648, 15.429], [1.531, 2.662, 15.438], [-1.547, 11.482, 14.322], [-4.598, 11.477, 14.323], [0.004, 8.838, 14.306], [-3.063, 8.848, 14.314], [1.524, 6.175, 14.323], [-1.537, 6.184, 14.305], [3.06, 3.546, 14.314], [-0.016, 3.529, 14.322], [-3.068, 14.138, 14.305], [1.535, 0.885, 14.306], [-4.598, 9.725, 12.123], [-3.073, 12.361, 12.12], [-3.066, 7.083, 12.114], [-1.535, 9.726, 12.116], [-1.543, 4.408, 12.12], [0.01, 7.067, 12.119], [-0.004, 1.772, 12.116], [1.524, 4.423, 12.123], [-6.112, 12.369, 12.119], [3.056, 1.78, 12.114], [-1.531, 11.488, 9.931], [-4.592, 11.488, 9.931], [-0.0, 8.837, 9.931], [-3.061, 8.837, 9.931], [1.531, 6.186, 9.931], [-1.531, 6.186, 9.931], [3.061, 3.535, 9.931], [-0.0, 3.535, 9.931], [-3.061, 14.139, 9.931], [1.531, 0.884, 9.931], [-6.122, 10.604, 8.8], [-4.592, 13.255, 8.8], [-4.592, 7.953, 8.8], [-3.061, 10.604, 8.8], [-3.061, 5.302, 8.8], [-1.53, 7.953, 8.8], [-1.53, 2.651, 8.8], [0.0, 5.302, 8.8], [0.0, 0.0, 8.8], [1.531, 2.651, 8.8], [-4.591, 9.721, 7.637], [-3.061, 12.372, 7.637], [-3.061, 7.07, 7.637], [-1.53, 9.721, 7.637], [-1.53, 4.419, 7.637], [0.0, 7.07, 7.637], [0.0, 1.768, 7.637], [1.531, 4.419, 7.637], [-6.122, 12.372, 7.637], [3.062, 1.768, 7.637], [-1.532, 11.488, 5.5], [-4.593, 11.488, 5.5], [-0.001, 8.837, 5.5], [-3.062, 8.837, 5.5], [1.53, 6.186, 5.5], [-1.532, 6.186, 5.5], [3.06, 3.535, 5.5], [-0.001, 3.535, 5.5], [-3.062, 14.139, 5.5], [1.53, 0.884, 5.5], [-3.667, 17.958, 18.989], [-0.692, 16.508, 18.886], [-1.678, 21.945, 18.918], [-7.183, 24.425, 18.931], [-4.483, 23.122, 18.894], [-5.31, 28.524, 18.965], [-1.06, 19.122, 18.931], [-2.953, 15.168, 18.894], [-3.78, 20.57, 18.965], [-5.198, 25.911, 18.989], [-6.814, 21.81, 18.886], [-7.801, 27.247, 18.918], [-2.522, 19.878, 20.74], [0.266, 18.508, 20.729], [-5.36, 21.196, 20.759], [-6.402, 26.504, 20.742], [-3.6, 25.161, 20.742], [-9.215, 27.858, 20.755], [-2.07, 17.208, 20.742], [-6.89, 29.149, 20.759], [-4.871, 18.551, 20.742], [-5.856, 23.81, 20.729], [-3.092, 22.556, 20.755], [-8.644, 25.18, 20.74], [-3.452, 17.881, 22.61], [-0.646, 16.555, 22.61], [-1.666, 21.858, 22.61], [-7.278, 24.509, 22.61], [-4.472, 23.183, 22.61], [-5.493, 28.485, 22.61], [-1.156, 19.206, 22.61], [-2.942, 15.23, 22.61], [-3.962, 20.532, 22.61], [-4.983, 25.834, 22.61], [-6.768, 21.858, 22.61], [-7.789, 27.16, 22.61], [-2.559, 19.869, 24.693], [0.247, 18.544, 24.693], [-5.365, 21.195, 24.693], [-6.386, 26.497, 24.693], [-3.58, 25.171, 24.693], [-9.192, 27.822, 24.693], [-2.049, 17.218, 24.693], [-6.896, 29.148, 24.693], [-4.855, 18.544, 24.693], [-5.875, 23.846, 24.693], [-3.069, 22.52, 24.693], [-8.682, 25.171, 24.693]]}, "structure_relaxed_by_DFT": {"cell_angstrom": [[4.592, 2.651, 0.0], [-7.653, 13.255, 0.0], [0.0, 0.0, 30.193]], "elements": ["Ti", "Ti", "Ti", "Ti", "Ti", "Ti", "Ti", "Ti", "Ti", "Ti", "C", "C", "C", "C", "C", "C", "C", "C", "C", "C", "Ti", "Ti", "Ti", "Ti", "Ti", "Ti", "Ti", "Ti", "Ti", "Ti", "Ga", "Ga", "Ga", "Ga", "Ga", "Ga", "Ga", "Ga", "Ga", "Ga", "Ti", "Ti", "Ti", "Ti", "Ti", "Ti", "Ti", "Ti", "Ti", "Ti", "C", "C", "C", "C", "C", "C", "C", "C", "C", "C", "Ti", "Ti", "Ti", "Ti", "Ti", "Ti", "Ti", "Ti", "Ti", "Ti", "Ga", "Ga", "Ga", "Ga", "Ga", "Ga", "Ga", "Ga", "Ga", "Ga", "Cr", "Cr", "Cr", "Cr", "Cr", "Cr", "Cr", "Cr", "Cr", "Cr", "Cr", "Cr", "Cr", "Cr", "Cr", "Cr", "Cr", "Cr", "Cr", "Cr", "Cr", "Cr", "Cr", "Cr", "Cr", "Cr", "Cr", "Cr", "Cr", "Cr", "Cr", "Cr", "Cr", "Cr", "Cr", "Cr", "Cr", "Cr", "Cr", "Cr", "Cr", "Cr", "Cr", "Cr", "Cr", "Cr", "Cr", "Cr"], "positions_angstrom": [[-4.607, 9.734, 16.588], [-3.106, 12.355, 16.578], [-3.05, 7.085, 16.578], [-1.489, 9.693, 16.567], [-1.575, 4.402, 16.578], [0.018, 7.032, 16.597], [0.041, 1.74, 16.567], [1.516, 4.432, 16.588], [-6.104, 12.334, 16.597], [3.072, 1.783, 16.578], [-1.546, 13.236, 15.426], [-4.599, 13.256, 15.431], [0.008, 10.609, 15.428], [-3.057, 10.589, 15.444], [1.524, 7.954, 15.431], [-1.516, 7.937, 15.428], [3.066, 5.286, 15.444], [-0.015, 5.282, 15.426], [4.606, 2.635, 15.428], [1.539, 2.656, 15.428], [-1.534, 11.478, 14.288], [-4.594, 11.478, 14.284], [0.006, 8.827, 14.285], [-3.057, 8.834, 14.286], [1.528, 6.176, 14.284], [-1.53, 6.177, 14.282], [3.066, 3.532, 14.286], [-0.004, 3.524, 14.288], [-3.061, 14.13, 14.282], [1.537, 0.874, 14.285], [-4.591, 9.718, 12.114], [-3.065, 12.364, 12.115], [-3.059, 7.067, 12.113], [-1.528, 9.717, 12.114], [-1.534, 4.411, 12.115], [0.005, 7.063, 12.112], [0.002, 1.764, 12.114], [1.532, 4.415, 12.114], [-6.117, 12.365, 12.112], [3.063, 1.765, 12.113], [-1.531, 11.488, 9.931], [-4.592, 11.488, 9.931], [0.0, 8.837, 9.931], [-3.061, 8.837, 9.931], [1.531, 6.186, 9.931], [-1.531, 6.186, 9.931], [3.061, 3.535, 9.931], [0.0, 3.535, 9.931], [-3.061, 14.139, 9.931], [1.531, 0.884, 9.931], [-6.122, 10.604, 8.8], [-4.592, 13.255, 8.8], [-4.592, 7.953, 8.8], [-3.061, 10.604, 8.8], [-3.061, 5.302, 8.8], [-1.53, 7.953, 8.8], [-1.53, 2.651, 8.8], [0.0, 5.302, 8.8], [0.0, 0.0, 8.8], [1.531, 2.651, 8.8], [-4.591, 9.721, 7.637], [-3.061, 12.372, 7.637], [-3.061, 7.07, 7.637], [-1.53, 9.721, 7.637], [-1.53, 4.419, 7.637], [0.0, 7.07, 7.637], [0.0, 1.768, 7.637], [1.531, 4.419, 7.637], [-6.122, 12.372, 7.637], [3.062, 1.768, 7.637], [-1.532, 11.488, 5.5], [-4.593, 11.488, 5.5], [-0.001, 8.837, 5.5], [-3.062, 8.837, 5.5], [1.53, 6.186, 5.5], [-1.532, 6.186, 5.5], [3.06, 3.535, 5.5], [-0.001, 3.535, 5.5], [-3.062, 14.139, 5.5], [1.53, 0.884, 5.5], [-3.52, 17.942, 19.076], [-0.677, 16.557, 18.979], [-1.63, 21.92, 18.982], [-7.272, 24.478, 19.017], [-4.497, 23.218, 18.994], [-5.402, 28.552, 19.048], [-1.15, 19.176, 19.017], [-2.966, 15.264, 18.994], [-3.871, 20.599, 19.049], [-5.051, 25.896, 19.076], [-6.799, 21.86, 18.979], [-7.752, 27.222, 18.982], [-2.546, 19.901, 21.091], [0.242, 18.566, 21.086], [-5.359, 21.234, 21.079], [-6.387, 26.536, 21.089], [-3.583, 25.189, 21.084], [-9.181, 27.86, 21.085], [-2.052, 17.236, 21.084], [-6.89, 29.187, 21.079], [-4.857, 18.583, 21.089], [-5.88, 23.868, 21.086], [-3.058, 22.558, 21.085], [-8.668, 25.203, 21.091], [-3.449, 17.911, 23.136], [-0.643, 16.585, 23.136], [-1.663, 21.888, 23.136], [-7.275, 24.539, 23.136], [-4.469, 23.213, 23.136], [-5.49, 28.515, 23.136], [-1.153, 19.236, 23.136], [-2.939, 15.26, 23.136], [-3.959, 20.562, 23.136], [-4.98, 25.864, 23.136], [-6.765, 21.888, 23.136], [-7.786, 27.19, 23.136], [-2.556, 19.899, 25.219], [0.25, 18.574, 25.219], [-5.362, 21.225, 25.219], [-6.383, 26.527, 25.219], [-3.576, 25.201, 25.219], [-9.189, 27.852, 25.219], [-2.046, 17.248, 25.219], [-6.893, 29.178, 25.219], [-4.852, 18.574, 25.219], [-5.872, 23.876, 25.219], [-3.066, 22.55, 25.219], [-8.678, 25.201, 25.219]]}, "run_times": ["search of a film's placings with PET-MAD (128 atoms): 56 s on 16 vCPUs (AMD EPYC).", "r²SCAN+rVV10 relaxation of a slab in our DFT code (128 atoms): 865 s on 60 vCPUs (Intel Xeon).", "r²SCAN+rVV10 relaxation of a slab in our DFT code, 5 runs (48 to 80 atoms): 45 to 355 s each on 16 vCPUs (AMD EPYC, Intel Xeon)."]}